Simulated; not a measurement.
{"formula": "ScHfAl4", "space_group": "F-43m", "property": "relaxed structure and formation energy", "method": {"name": "r²SCAN", "program": "dft", "known_error": "On alloys and other crystals with few anions or none in our tests, it missed measured formation enthalpies by 0.05 eV per atom and volumes by 1.5% on average. Its competing phases and elements may have used any of our builds. Put on one zero, their energies agreed within 0.13 meV per atom in nine of ten, but about one magnetic run in fifty ended in another state."}, "notes": ["A learned potential took the relaxation's first steps, and DFT finished it. No distortion of lower symmetry was looked for, except any that an order of spins or orbitals brings, so the crystal may be unstable against one.", "The values with spin–orbit coupling rest on a further run, with no atom moved. All the others leave it out.", "The hull is built from a list of measured and predicted phases of these elements, in the same method. Most of those were relaxed by a learned potential and then loosely by DFT, which in a few left the potential's cell as it was.", "In our tests the cohesive energies of 22 transition metals missed by 0.4 eV per atom on average, and a compound carries its elements' errors in proportion.", "The states at the Fermi level are averaged over about 0.1 eV.", "The formation energy is relative to hcp Sc (ferromagnetic in r²SCAN, unlike the real metal; the moments lower that metal by about 40 meV per Sc atom), hcp Hf and fcc Al.", "Our list of phases has no other structure of this formula, so none was compared."], "structure": {"cell": {"a": 7.484}, "sites": [["Sc", "4a", 0, 0, 0], ["Hf", "4c", 0.25, 0.25, 0.25], ["Al", "16e", 0.6248, 0.6248, 0.6248]], "relaxed_in": "r²SCAN", "before_relaxation": {"source": "a calculated one from the Alexandria database", "space_group": "F-43m", "cell": {"a": 7.515}, "sites": [["Sc", "4a", 0, 0, 0], ["Hf", "4c", 0.25, 0.25, 0.25], ["Al", "16e", 0.6249, 0.6249, 0.6249]]}}, "values": {"formation_energy_eV_per_atom": -0.515, "energy_above_hull_meV_per_atom": 6, "cohesive_energy_eV_per_atom": 4.64, "band_gap_eV": 0.0, "states_at_fermi_level_per_eV_per_atom": 0.3, "unenhanced_sommerfeld_coefficient_mJ_per_K2_per_mol_of_atoms": 0.71, "density_g_per_cm3": 5.25, "volume_Å3_per_atom": 17.47, "magnetic_order": "none", "formation_energy_with_spin_orbit_eV_per_atom": -0.515, "band_gap_with_spin_orbit_eV": 0.0, "states_at_fermi_level_with_spin_orbit_per_eV_per_atom": 0.3, "dimensions_of_bonding": 3, "is_polar": false, "nearest_neighbours_Å": {"Al–Al": 2.64, "Hf–Al": 3.1, "Sc–Al": 3.1}, "neighbours": {"Sc": "12 Al at 3.10 Å and 4 Hf at 3.24 Å", "Hf": "12 Al at 3.10 Å and 4 Sc at 3.24 Å", "Al": "6 Al (3 at 2.64 and 3 at 2.65 Å), 3 Hf at 3.10 Å and 3 Sc at 3.10 Å [icosahedron]"}, "lowest_mixture_of_other_formulas": [{"formula": "HfAl2", "space_group": "P6_3/mmc", "share_of_atoms": 0.5, "formation_energy_eV_per_atom": -0.512, "structure_is_from": "the Materials Project"}, {"formula": "ScAl2", "space_group": "Fd-3m", "share_of_atoms": 0.5, "formation_energy_eV_per_atom": -0.53, "structure_is_from": "the Materials Project"}], "energy_above_that_mixture_meV_per_atom": 6}, "notes_on_the_results": {"notes": ["The relaxed crystal is itself among the listed phases, one from Alexandria.", "No lower state came from starting with parallel or opposed spins."]}, "run_times": {"relaxation_and_ground_state": ["The learned potential PET-MAD, first guess at the structure, which DFT may not use (6 atoms): 15 s on 4 vCPUs (AMD EPYC).", "r²SCAN single point, 10 runs: from 5 s (6 atoms, 432 k-points, light settings) to 22 s (12 atoms, 256 k-points, spin-polarised, light settings) on 4 vCPUs (AMD EPYC), summing to 90 s.", "r²SCAN relaxation (6 atoms, 7×7×7 k-mesh, 4 steps): 7 s on 4 vCPUs (AMD EPYC).", "r²SCAN single point with band energies (6 atoms, 432 k-points, bands at 83 k-points): 8 s on 4 vCPUs (AMD EPYC).", "r²SCAN single point with density of states (6 atoms, 6×6×6 k-mesh, 12×12×12 k-mesh for the density of states): 10 s on 4 vCPUs (AMD EPYC).", "r²SCAN+SOC single point with density of states (6 atoms, 6×6×6 k-mesh, 12×12×12 k-mesh for the density of states): 9 s on 16 vCPUs (AMD EPYC).", "Together these used 11 vCPU-minutes."]}}